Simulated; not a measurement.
{"formula": "TiCu2", "space_group": "I4/mmm", "property": "Bader charges", "method": {"name": "r²SCAN, with Bader's analysis of the density", "program": "our DFT code", "known_error": "In our tests on over 100 crystals, our DFT code's and VASP's mean charges of an element differed by 0.01 e in the median, and by about 0.3 e at most, in perchlorates, where our DFT code's match a calculation with all the electrons."}, "notes": ["A Bader charge is not an oxidation state: in a salt it's usually smaller, and in an alloy it also counts how the atoms share the space.", "Our own script averages the atoms' charges, and gives any maximum of the density on a bond between two like atoms of a non-metal or metalloid to those atoms.", "Electrons between the atoms, as in an electride, count as an atom's unless the density has a maximum there.", "The remaining notes are on the crystal's structure and ground state.", "r²SCAN can give a metal moments that are too large, or that the real one lacks, and can choose the wrong order."], "structure": {"cell": {"a": 3.131, "c": 8.075}, "sites": [["Ti", "2a", 0, 0, 0], ["Cu", "4e", 0, 0, 0.3264]], "relaxed_in": "r²SCAN", "starting_structure": "a calculated one from the Alexandria database"}, "values": {"mean_charges_e": {"Ti": 1.32, "Cu": -0.66}, "mean_basin_volumes_Å3": {"Ti": 10.4, "Cu": 14.6}}, "ground_state": {"method": "r²SCAN", "program": "our DFT code", "energy_above_hull_meV_per_atom": 11, "magnetic_order": "antiferromagnetic"}, "notes_on_the_results": {"notes": ["The remaining notes are on the crystal's structure and ground state.", "The crystal lies 11 meV per atom above another structure of this formula, one from the Materials Project in space group Cmcm."]}, "run_times": {"this_property": ["Our DFT code, r²SCAN single point with Bader charges (6 atoms, 2,700 k-points, spin-polarised): 31 s on 16 vCPUs (Intel Xeon)."]}}